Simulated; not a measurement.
{"property": "migration barrier of a dopant or an impurity", "host": "MgO", "host_structure": "rock-salt", "guest": "Ga", "defect": "interstitial Ga", "charge": 1, "unpaired_electrons": 0, "choice_of_charge": "A rough first look in r²SCAN tried the charges +3 and +1. This one was taken as the lowest of those over part of the gap. It needn't be the stable one at a given Fermi level.", "definition": "The highest point of the lowest path that was found on which the guest can travel without end in at least one direction, counted from the defect's lowest form (a form is a relaxed local minimum), at a fixed charge and spin. As for diffusion in equilibrium, the path needn't pass through that form, though a guest that starts there has to get out of it first. The guest may take a host atom's site while that atom stays beside it (within 3.3 Å for the lowest form, unless the path has a lower one, and about 4.7 Å on the way, or 0.3 Å more in the larger cell). It leaves out the energy to form the defect, and any trapping at others.", "method": "Plane-wave PAW DFT in our DFT code, on the host's r²SCAN lattice, with the supercell fixed and all atoms free. Forms were relaxed from many starts and joined by climbing-image elastic bands, in r²SCAN at 420 eV, in 128 sites with one mean-value k-point. The search then went on from its low forms and hops in 250 sites with the Γ point. In all it took 65 relaxations and 39 bands in r²SCAN. r²SCAN's barrier is from single points on the deciding structures, at 520 eV with one mean-value k-point. HSE06's adds to each of those the change from r²SCAN to HSE06 in the 128-site cell, where both relaxed the forms and the bands. HSE06 had no search of its own. The barrier has no spin polarisation. Single points at 420 eV, with the searches' k-points, then tested the lowest form and the highest saddle against r²SCAN's triplet and, if that lay under 2.5 eV above, against a start with opposite spins. Warnings about magnetism can come from those. A charged cell has a uniform background, and no correction, which would nearly cancel in a barrier. There is no zero-point, thermal, spin–orbit or added dispersion term.", "known_errors": "Against measured barriers of interstitials, r²SCAN missed 13 in covalent semiconductors, mostly silicon, by 0.11 eV on average (at worst 0.75 too low); 5 of H, Li and He in TiO₂, SnO₂ and In₂O₃ by 0.42 eV on average (at worst 1.15 too low); and 10 loosely measured ones, most in nitrides, by 0.43 eV on average (at worst 1.15 too low). HSE06 did about as well. None was of a halogen or in HfO₂, ZrO₂ or Al₂O₃, and a measured barrier can include trapping or be along a harder direction. The search can miss a lower form or path. A second one, with other random starts and twice the effort, moved 3 of 97 barriers by over 0.1 eV. VASP, on the same structures, came within 0.02 eV of 18 r²SCAN barriers of closed-shell defects in hosts with a gap, on average, and 0.11 at worst.", "migration_barrier_eV": {"r2SCAN": 1.34, "HSE06": 1.32}, "r2SCAN_barrier_is_for_travel": "in all three dimensions", "directions": {"about": "These are r²SCAN's as relaxed, and those by extent count from form A. Directions and planes are in the conventional cell, and stand for their equivalents, which together may span more dimensions than one path does. All but the lowest had a lighter search, and so are upper bounds.", "r2SCAN_barriers_by_extent_of_travel_eV": {"in all three dimensions": 1.34}}, "path": {"about": "Structures and energies here are r²SCAN's as relaxed, before the final single points, and energies count from form A. A letter stands for all of a form's copies by symmetry, and a hop may be taken either way. Up to five of the lowest forms are listed, with those on the path. Other atoms than those named may lie well off their sites.", "forms": {"A": {"r2SCAN_energy_eV": 0.0, "is": "Ga 0.8 Å from a site of Mg, with a displaced Mg atom 2.2 Å from it. Nearest to the guest are 3 O at 1.93 Å and 1 Mg at 2.17 Å."}, "B": {"r2SCAN_energy_eV": 1.87, "is": "Ga 0.5 Å from a site of O, with a displaced O atom 1.7 Å from it. Nearest to the guest are 1 O at 1.68 Å."}}, "hops": [{"hop": 1, "between": ["A", "A"], "largest_moves": "Mg by 1.6 Å and Ga by 0.9 Å", "r2SCAN_energies_along_it_eV": [0.0, 0.59, 1.34, 0.6, 0.0], "is_the_highest": true}, {"hop": 2, "between": ["A", "A"], "largest_moves": "Ga by 1.8 Å, Mg by 1.3 Å and Mg by 1.3 Å", "r2SCAN_energies_along_it_eV": [0.0, 0.34, 1.0, 1.29, 0.98, 0.43, 0.0]}], "a_sequence_of_hops_that_repeats": [1, 2], "at_the_highest_saddle": "Nearest to the guest are 2 O at 1.87 Å and 1 Mg at 2.15 Å."}, "r2SCAN_as_relaxed_by_sites_in_the_supercell_eV": {"128": 1.38, "250": 1.34, "128, for the larger cell's form and saddle": 1.39}, "structures": {"about": "The cells are the host's r²SCAN ones. The atoms are those within 4.5 Å of the guest, in Å from it, as r²SCAN relaxed them. The saddle needn't lie beside the lowest form.", "space_group": "Fm-3m (225)", "conventional_cell_ang": [[4.204, 0.0, 0.0], [0.0, 4.204, 0.0], [0.0, 0.0, 4.204]], "supercell_ang": [[0.0, 10.511, 10.511], [10.511, 0.0, 10.511], [10.511, 10.511, 0.0]], "lowest_form": ["Ga 0.00 0.00 0.00", "O -1.87 0.33 0.33", "O 0.33 -1.88 0.33", "O 0.33 0.33 -1.88", "Mg 1.26 1.26 1.25", "Mg -1.81 -1.81 0.42", "Mg -1.81 0.43 -1.81", "Mg 0.43 -1.81 -1.81", "O 0.49 0.49 2.79", "O 0.49 2.79 0.48", "O 2.79 0.49 0.48", "O -1.70 -1.70 -1.70", "Mg -1.65 0.43 2.55", "Mg 0.43 -1.65 2.55", "Mg -1.65 2.55 0.43", "Mg 2.55 -1.65 0.43", "Mg 0.43 2.55 -1.65", "Mg 2.55 0.43 -1.65", "O -1.66 -1.66 2.52", "O -1.66 2.52 -1.66", "O 2.52 -1.66 -1.66", "Mg -3.85 0.42 0.42", "Mg 0.42 -3.85 0.42", "Mg 0.42 0.42 -3.85", "Mg 0.32 2.75 2.75", "Mg 2.76 0.32 2.75", "Mg 2.76 2.76 0.31", "O -1.67 2.53 2.53", "O 2.53 -1.67 2.53", "O 2.53 2.53 -1.67", "O -3.82 -1.71 0.42", "O -1.71 -3.82 0.42", "O -3.82 0.43 -1.71", "O 0.43 -3.82 -1.71", "O -1.71 0.43 -3.83", "O 0.43 -1.71 -3.83", "O 2.48 2.47 2.47", "Mg -3.81 -1.69 -1.69", "Mg -1.69 -3.81 -1.69", "Mg -1.69 -1.69 -3.81"], "highest_saddle": ["Ga 0.00 0.00 0.00", "O 1.84 0.00 0.37", "O -0.37 0.00 -1.84", "Mg -1.52 0.00 1.52", "O -0.50 2.27 0.50", "O -0.50 -2.27 0.50", "Mg 1.78 0.00 -1.78", "Mg 1.64 2.17 0.50", "Mg -0.50 2.17 -1.64", "Mg 1.64 -2.17 0.50", "Mg -0.50 -2.17 -1.64", "O -2.93 0.00 0.38", "O -0.38 0.00 2.93", "O 1.62 2.10 -1.62", "Mg 1.63 0.00 2.64", "Mg -2.65 0.00 -1.63", "O 1.62 -2.10 -1.62", "Mg -0.44 2.14 2.66", "Mg -2.66 2.14 0.44", "Mg -0.44 -2.14 2.66", "Mg -2.66 -2.14 0.44", "O 1.62 2.10 2.60", "O -2.60 2.10 -1.62", "O 1.62 -2.10 2.60", "O -2.60 -2.10 -1.62", "Mg 3.79 0.00 0.49", "Mg -0.49 0.00 -3.80", "O -2.57 1.89 2.57", "O -2.57 -1.89 2.57", "O 3.77 0.00 -1.64", "O 1.64 0.00 -3.77", "Mg -0.50 4.25 0.50", "Mg -0.50 -4.25 0.50", "O 3.73 2.12 0.50", "O -0.50 2.12 -3.73", "O 3.73 -2.12 0.50", "O -0.50 -2.12 -3.73", "Mg -3.06 0.00 3.06"]}, "warnings_in_any_run_including_those_set_aside": {"cutoff_below_recommended": "The cutoff of 420 eV is below the recommended 500 eV."}, "run_times": ["a first look at one charge, with several r²SCAN relaxations side by side, in our DFT code (129 atoms): 184 s on 16 vCPUs (AMD EPYC).", "a stretch of the search, which is many r²SCAN relaxations and elastic bands, in our DFT code, 2 runs (129 to 251 atoms): 866 to 6,089 s each on 16 vCPUs (AMD EPYC).", "r²SCAN single point, in our DFT code, 2 runs (129 atoms): 26 to 31 s each on 16 vCPUs (AMD EPYC).", "r²SCAN single point, at the higher cutoff and on the finer mesh, in our DFT code, 3 runs (251 atoms): 53 to 63 s each on 16 vCPUs (AMD EPYC).", "relaxations in r²SCAN and then in HSE06, in our DFT code (129 atoms): 111 s on 16 vCPUs (AMD EPYC).", "elastic bands in r²SCAN and then in HSE06, with their ends' relaxations, in our DFT code, 2 runs (129 atoms): 370 to 577 s each on 16 vCPUs (AMD EPYC).", "HSE06 single point, in our DFT code (129 atoms): 86 s on 16 vCPUs (AMD EPYC).", "r²SCAN single points that test a closed shell against spin-polarised states, in our DFT code, 3 runs (129 to 251 atoms): 82 to 169 s each on 16 vCPUs (AMD EPYC)."]}